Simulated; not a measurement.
{"material": "amorphous SiO₂/largely crystalline HfO₂ with an oxide layer of 50% Ge and 50% V, at 3.6×10¹⁴ cations/cm²", "family": "thinner and thicker dipole layers between amorphous silica and largely crystalline hafnia", "design": {"dopant": "V", "codopant": "Ge", "share": 50, "cations": 4}, "added_cations_1e14_per_cm2": {"Ge": 1.81, "V": 1.81}, "method": "Learned potentials made this structure. NEP89 quenched the two films, and PET-MAD relaxed them, and then, with every mass set to 25 u, melted the middle of the stack at 5000 K, held it at 3200 K for 4.5 ps, cooled it to 1400 K in 9 ps and then to 100 K, and relaxed it. r²SCAN at 500 eV (PAW, Γ point, dipole correction) then relaxed it for up to 12 steps, towards 0.12 eV/Å. Atoms tagged 0 stayed where the potentials put them, and those tagged 2 moved as one body. The undoped stacks' and crystalline oxides' values were calculated beforehand in the DFT code, with the same PAW files. A threshold shift is the vacuum step of a blank, which is the same stack with a layer of HfO₂, less this stack's. The blank's layer has as many cations as this one. What HSE06 adds to the blank is taken from a blank with eight. No cell was tested for whether bonds still join the silica to the hafnia.", "check_against_measurements": "At this dose the method failed its check. With La, Al and Y, mean shifts from the blank were 0.165 V off, where predicting no shift gives 0.166, though the three came out in the measured order. From the stack with no layer, which wasn't the check's zero, they were 0.05 V off. The measured values were interpolated or scaled from other doses, and the other elements and quantities are unchecked at this one. No measured shift was compared for Ge. No measured shift was compared for V.", "limits": "There is no silicon channel, gate metal or fixed charge, and the layer was put at the interface by hand. The potentials have no explicit long-range electrostatics. PET-MAD's energies favour large dipoles more than r²SCAN's do, so it probably exaggerates differences between layers. The slab's free faces can set its gap. The melt's height is fixed by an assumed volume for each oxide, which the added thickness mostly repeats.", "note": "This is one small glass. Its step scatters from glass to glass by 0.6 to 1.2 V, depending on the layer, so only the mean of many is a prediction. A state's shares are as the DFT code divides it among the atoms, and another division would give other shares.", "zero_of_the_shifts": "The blank only adds HfO₂ to HfO₂, which should shift nothing, yet its vacuum step lies 0.21 ± 0.05 V from that of the stack with no layer, for an unknown cause. So the zero of these shifts is unsure by about that much, and those from the blank were mostly more negative than the measured ones. This layer's mean shift is negative from the blank and positive from the stack with no layer, so the calculation doesn't show which way it moves a threshold.", "threshold_shift_of_all_cells_V": {"mean": -0.14, "standard_error": 0.072, "cells": 121, "mean_from_the_stack_with_no_layer": 0.063}, "r2SCAN": {"vacuum_step_hafnia_less_silica_eV": -1.763, "slab_gap_eV": 2.23, "highest_filled_state_shares": {"Si": 0.01, "O": 0.94, "Hf": 0.05, "V": 0.0, "Ge": 0.0}, "lowest_empty_state_shares": {"Si": 0.0, "O": 0.24, "Hf": 0.04, "V": 0.72, "Ge": 0.0}, "threshold_shift_V": 0.582, "largest_force_left_eV_per_angstrom": 0.065, "dopants": {"Ge": {"effective_coordination_number": 3.98, "oxygen_bond_angstrom": 1.739, "share_of_its_oxygens_on_Si": 0.38, "share_of_its_oxygens_on_Hf": 0.62}, "V": {"effective_coordination_number": 4.27, "oxygen_bond_angstrom": 1.741, "share_of_its_oxygens_on_Si": 0.22, "share_of_its_oxygens_on_Hf": 0.78}}, "Si_O_Si_bridges": 40, "oxygens_on_one_Si": 16, "O_O_bonds": 0}, "structure_from_the_learned_potentials": {"cell_angstrom": [10.5, 10.5, 28.0], "elements": "Si Si O O O Si O Si Si O O Si O O Si O O O O O O Si O O Si Si Si Si O O O Si O O O O Si O Si O O O O O Si O O O Si O O Si O Si O O Si O O O Si O Si O O O O O Si O Si O O O O Hf O Hf O Hf O O Hf O Hf Hf O O Hf O O O Hf O Hf O Hf O O O Hf O Hf O Hf Hf O Hf O O O O O O O O O O O O Hf O O O O Hf Hf O O Hf O O O Hf Hf Hf O Hf O O Hf O O O O O V O Ge O Ge O O V O O O", "tags": "0110110001000111101101101011110110011101111111001001001110100000110001002121111122221222211212122111112211122121112121212212121212222122211122111111111111111", "positions_angstrom": [[5.265, 9.789, 6.244], [7.574, 5.749, 9.293], [3.921, 8.052, 18.031], [4.364, 3.748, 6.649], [8.642, 5.25, 10.407], [7.368, 6.406, 17.21], [2.082, 4.79, 7.3], [4.171, 7.804, 8.258], [0.012, 1.104, 6.971], [3.639, 9.564, 11.913], [4.382, 6.175, 7.977], [0.307, 8.926, 5.98], [2.952, 1.602, 7.454], [1.536, 9.315, 13.897], [8.885, 9.36, 10.965], [0.088, 1.048, 13.554], [6.991, 9.456, 13.979], [5.263, 8.869, 7.622], [9.884, 3.044, 11.136], [9.722, 9.163, 12.436], [6.665, 4.502, 8.77], [3.813, 8.012, 11.417], [1.796, 2.927, 9.211], [0.81, 10.486, 6.083], [0.537, 10.087, 12.937], [8.231, 9.89, 6.216], [0.284, 5.457, 14.941], [6.715, 7.535, 11.54], [2.959, 4.399, 12.129], [1.298, 0.099, 11.604], [0.596, 0.721, 8.469], [4.682, 2.075, 14.807], [10.134, 4.017, 14.422], [3.448, 6.298, 5.608], [4.139, 8.991, 5.318], [7.324, 9.024, 11.209], [2.865, 0.365, 11.327], [7.332, 2.407, 10.249], [2.056, 1.378, 8.787], [2.61, 7.035, 11.881], [9.402, 8.351, 9.796], [1.476, 5.717, 13.855], [6.628, 6.772, 10.106], [4.749, 3.145, 13.572], [10.066, 4.494, 10.407], [3.422, 1.794, 11.803], [1.498, 8.148, 5.188], [10.365, 4.466, 8.776], [1.914, 5.615, 12.282], [6.758, 9.815, 5.558], [2.825, 8.132, 7.399], [6.106, 3.253, 9.679], [8.307, 6.558, 8.069], [2.994, 7.885, 5.791], [3.931, 8.038, 9.813], [2.945, 0.426, 9.717], [4.082, 3.246, 12.094], [8.932, 0.849, 6.608], [9.718, 6.637, 14.932], [9.318, 9.075, 5.29], [3.603, 5.219, 6.869], [0.397, 2.699, 6.861], [4.455, 2.186, 7.256], [5.073, 0.924, 6.419], [5.143, 3.658, 10.932], [0.673, 5.325, 11.265], [5.297, 2.321, 8.655], [10.45, 8.149, 7.398], [1.056, 3.74, 7.969], [5.194, 7.545, 12.083], [9.045, 8.014, 8.227], [8.076, 9.159, 7.649], [2.069, 5.659, 22.752], [0.164, 10.369, 17.31], [9.065, 5.659, 22.748], [8.289, 7.949, 14.237], [9.258, 1.774, 15.683], [5.583, 8.751, 16.923], [3.838, 4.921, 17.28], [7.299, 0.66, 18.728], [9.058, 2.85, 22.808], [2.064, 0.408, 22.758], [0.316, 1.7, 22.386], [0.32, 0.447, 20.802], [3.194, 9.59, 15.014], [9.071, 9.538, 21.288], [9.07, 0.41, 22.76], [0.315, 3.173, 21.0], [3.817, 6.949, 22.384], [9.201, 9.482, 15.278], [2.202, 6.762, 18.874], [5.566, 8.099, 22.811], [4.218, 6.137, 18.771], [5.562, 0.408, 22.744], [9.26, 8.942, 17.262], [7.324, 0.442, 20.802], [2.068, 4.286, 21.281], [9.222, 4.542, 19.093], [3.766, 0.841, 14.357], [0.348, 7.897, 18.175], [5.682, 3.562, 17.421], [4.105, 10.3, 16.835], [9.062, 4.284, 21.282], [7.303, 5.695, 20.802], [0.306, 5.878, 18.596], [3.986, 0.561, 18.663], [6.186, 1.68, 15.265], [5.56, 4.288, 21.285], [2.069, 2.851, 22.809], [9.128, 1.672, 19.254], [2.067, 8.101, 22.81], [0.854, 5.205, 16.529], [1.783, 4.405, 19.029], [2.442, 1.863, 18.353], [7.321, 8.419, 20.999], [7.537, 2.535, 17.582], [5.562, 5.657, 22.763], [8.774, 9.648, 19.104], [3.805, 0.44, 20.797], [7.255, 7.545, 16.0], [5.568, 9.53, 21.281], [5.559, 2.849, 22.809], [2.134, 9.837, 19.1], [3.818, 8.415, 20.991], [4.651, 8.342, 15.237], [3.812, 1.699, 22.378], [2.227, 3.572, 17.184], [3.814, 3.163, 20.983], [5.483, 4.507, 19.16], [7.316, 6.948, 22.386], [0.32, 8.419, 20.989], [0.321, 5.696, 20.797], [7.309, 3.169, 20.99], [0.57, 1.012, 18.753], [0.32, 6.952, 22.38], [2.068, 9.537, 21.283], [3.821, 5.692, 20.8], [7.758, 0.583, 14.66], [1.51, 2.463, 15.516], [8.021, 1.584, 12.946], [7.312, 1.702, 22.38], [9.072, 8.099, 22.812], [5.637, 9.809, 19.096], [7.275, 10.063, 16.992], [8.829, 6.773, 17.809], [2.023, 8.514, 16.365], [0.02, 2.326, 14.751], [7.67, 6.902, 12.659], [8.573, 1.887, 11.33], [0.205, 2.779, 17.653], [9.07, 3.078, 18.182], [9.108, 0.399, 10.58], [6.085, 6.999, 18.079], [2.098, 8.373, 18.006], [4.123, 2.798, 16.195], [5.466, 1.852, 18.602], [7.029, 4.92, 16.748]]}, "structure_after_r2SCAN": {"cell_angstrom": [10.5, 10.5, 28.0], "elements": "Si Si O O O Si O Si Si O O Si O O Si O O O O O O Si O O Si Si Si Si O O O Si O O O O Si O Si O O O O O Si O O O Si O O Si O Si O O Si O O O Si O Si O O O O O Si O Si O O O O Hf O Hf O Hf O O Hf O Hf Hf O O Hf O O O Hf O Hf O Hf O O O Hf O Hf O Hf Hf O Hf O O O O O O O O O O O O Hf O O O O Hf Hf O O Hf O O O Hf Hf Hf O Hf O O Hf O O O O O V O Ge O Ge O O V O O O", "tags": "0110110001000111101101101011110110011101111111001001001110100000110001002121111122221222211212122111112211122121112121212212121212222122211122111111111111111", "positions_angstrom": [[5.265, 9.789, 6.244], [7.548, 5.764, 9.279], [3.882, 8.111, 17.921], [4.364, 3.748, 6.649], [8.605, 5.28, 10.399], [7.33, 6.458, 17.077], [2.082, 4.79, 7.3], [4.171, 7.804, 8.258], [0.012, 1.104, 6.971], [3.606, 9.6, 11.936], [4.382, 6.175, 7.977], [0.307, 8.926, 5.98], [2.952, 1.602, 7.454], [1.447, 9.405, 13.846], [8.81, 9.421, 10.916], [0.084, 1.169, 13.376], [6.916, 9.58, 13.922], [5.263, 8.869, 7.622], [9.848, 3.085, 11.123], [9.633, 9.233, 12.401], [6.665, 4.502, 8.77], [3.778, 8.053, 11.397], [1.796, 2.925, 9.211], [0.81, 10.486, 6.083], [0.471, 10.164, 12.859], [8.231, 9.89, 6.216], [0.191, 5.583, 14.857], [6.662, 7.568, 11.484], [2.838, 4.454, 12.094], [1.249, 0.046, 11.495], [0.596, 0.721, 8.469], [4.601, 2.15, 14.693], [9.978, 4.193, 14.302], [3.448, 6.298, 5.608], [4.139, 8.991, 5.318], [7.251, 9.065, 11.153], [2.816, 0.38, 11.294], [7.208, 2.476, 10.39], [2.056, 1.378, 8.787], [2.553, 7.103, 11.84], [9.372, 8.389, 9.795], [1.405, 5.839, 13.804], [6.58, 6.795, 10.06], [4.67, 3.206, 13.459], [10.027, 4.53, 10.389], [3.273, 1.85, 11.757], [1.498, 8.148, 5.188], [10.365, 4.466, 8.776], [1.838, 5.698, 12.239], [6.758, 9.815, 5.558], [2.825, 8.132, 7.399], [6.042, 3.293, 9.682], [8.307, 6.558, 8.069], [2.994, 7.885, 5.791], [3.916, 8.085, 9.801], [2.965, 0.417, 9.694], [3.953, 3.304, 12.008], [8.932, 0.849, 6.608], [9.681, 6.819, 14.9], [9.318, 9.075, 5.29], [3.603, 5.219, 6.869], [0.397, 2.699, 6.861], [4.455, 2.186, 7.256], [5.073, 0.924, 6.419], [4.981, 3.74, 10.833], [0.594, 5.413, 11.238], [5.297, 2.321, 8.655], [10.45, 8.149, 7.398], [1.056, 3.74, 7.969], [5.152, 7.566, 12.057], [9.045, 8.014, 8.227], [8.076, 9.159, 7.649], [2.017, 5.699, 22.575], [0.119, 10.406, 17.168], [9.013, 5.699, 22.572], [8.262, 8.098, 14.106], [9.267, 1.878, 15.562], [5.553, 8.811, 16.805], [3.777, 5.004, 17.079], [7.246, 0.745, 18.561], [9.006, 2.889, 22.631], [2.012, 0.448, 22.581], [0.264, 1.74, 22.209], [0.268, 0.487, 20.626], [3.196, 9.6, 14.85], [9.02, 9.578, 21.112], [9.018, 0.45, 22.583], [0.263, 3.213, 20.823], [3.765, 6.988, 22.208], [9.16, 9.622, 15.156], [2.151, 6.816, 18.718], [5.514, 8.138, 22.635], [4.161, 6.163, 18.593], [5.51, 0.448, 22.568], [9.23, 8.958, 17.114], [7.273, 0.481, 20.625], [2.016, 4.326, 21.104], [9.179, 4.57, 18.937], [3.773, 0.865, 14.231], [0.31, 7.949, 18.02], [5.632, 3.61, 17.205], [4.047, 10.339, 16.668], [9.01, 4.324, 21.106], [7.251, 5.735, 20.626], [0.254, 5.935, 18.452], [3.934, 0.621, 18.488], [6.107, 1.882, 15.235], [5.508, 4.328, 21.108], [2.017, 2.89, 22.632], [9.091, 1.704, 19.078], [2.015, 8.141, 22.634], [0.77, 5.279, 16.418], [1.766, 4.458, 18.878], [2.399, 1.913, 18.172], [7.269, 8.459, 20.823], [7.5, 2.624, 17.434], [5.51, 5.696, 22.586], [8.677, 9.667, 18.908], [3.753, 0.479, 20.62], [7.289, 7.683, 15.936], [5.516, 9.57, 21.104], [5.508, 2.889, 22.632], [2.089, 9.89, 18.931], [3.766, 8.455, 20.815], [4.632, 8.334, 15.136], [3.76, 1.739, 22.202], [2.169, 3.641, 17.016], [3.762, 3.203, 20.807], [5.427, 4.532, 18.965], [7.264, 6.988, 22.21], [0.268, 8.459, 20.813], [0.269, 5.736, 20.621], [7.258, 3.209, 20.813], [0.54, 1.057, 18.584], [0.268, 6.992, 22.204], [2.017, 9.576, 21.106], [3.769, 5.732, 20.624], [7.67, 0.671, 14.702], [1.412, 2.66, 15.28], [8.035, 1.687, 12.997], [7.26, 1.742, 22.204], [9.02, 8.138, 22.635], [5.596, 9.867, 18.916], [7.195, 10.224, 16.791], [8.785, 6.788, 17.709], [2.016, 8.51, 16.205], [-0.08, 2.484, 14.538], [7.632, 6.961, 12.602], [8.525, 1.953, 11.36], [0.185, 2.834, 17.507], [9.048, 3.122, 18.012], [9.01, 0.469, 10.562], [6.032, 7.039, 17.926], [2.075, 8.411, 17.844], [3.985, 2.851, 16.057], [5.419, 1.901, 18.399], [6.957, 5.004, 16.543]]}, "run_times": ["melt and quench of 2 cells with the learned potential PET-MAD, 64 runs (157 atoms): 1,964 to 4,456 s each on 4 vCPUs (AMD EPYC, Intel Xeon).", "r²SCAN relaxation, 128 runs (157 atoms): 90 to 927 s each on 16 vCPUs (AMD EPYC, Intel Xeon).", "HSE06 single point, 4 runs (157 atoms): 409 to 701 s each on 16 vCPUs (AMD EPYC)."]}